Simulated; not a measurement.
{"material": "amorphous SiO₂/largely crystalline HfO₂ with an oxide layer of 50% Ac and 50% Hg", "family": "dipole layers between amorphous silica and largely crystalline hafnia", "design": {"dopant": "Hg", "codopant": "Ac", "share": 50}, "added_cations_1e14_per_cm2": {"Ac": 3.63, "Hg": 3.63}, "method": "Learned potentials made this structure. NEP89 quenched the two films, and PET-MAD relaxed them, and then, with every mass set to 25 u, melted the middle of the stack at 5000 K, held it at 3200 K for 4.5 ps, cooled it to 1400 K in 9 ps and then to 100 K, and relaxed it. r²SCAN at 500 eV (PAW, Γ point, dipole correction) then relaxed it for up to 12 steps, towards 0.12 eV/Å. Atoms tagged 0 stayed where the potentials put them, and those tagged 2 moved as one body. The undoped stacks' and crystalline oxides' values were calculated beforehand in the DFT code, with the same PAW files. A threshold shift is the vacuum step of a blank, which is the same stack with a layer of HfO₂, less this stack's.", "check_against_measurements": "This method missed its check: for six elements, differences between mean shifts were 0.32 V off, where 0.25 was allowed and predicting no change gives 0.44. That supports a large change's direction, and not its size. The other quantities are unchecked. No measured shift was compared for Ac. No measured shift was compared for Hg.", "limits": "There is no silicon channel, gate metal or fixed charge, and the layer was put at the interface by hand. The potentials have no explicit long-range electrostatics. PET-MAD's energies favour large dipoles more than r²SCAN's do, so it probably exaggerates differences between layers. The slab's free faces can set its gap. The melt's height is fixed by an assumed volume for each oxide, which the added thickness mostly repeats.", "note": "This is one small glass. Its step scatters from glass to glass by 0.6 to 1.2 V, depending on the layer, so only the mean of many is a prediction. A state's shares are as the DFT code divides it among the atoms, and another division would give other shares.", "zero_of_the_shifts": "The blank only adds HfO₂ to HfO₂, which should shift nothing, yet its vacuum step lies 0.26 ± 0.05 V from that of the stack with no layer, for an unknown cause. So the zero of these shifts is unsure by about that much, and those from the blank were mostly more negative than the measured ones.", "left_out_of_the_mean_because": "the gap was under 0.2 eV", "r2SCAN": {"vacuum_step_hafnia_less_silica_eV": -0.636, "slab_gap_eV": 0.118, "highest_filled_state_shares": {"Si": 0.0, "O": 0.96, "Hf": 0.04, "Hg": 0.0, "Ac": 0.01}, "lowest_empty_state_shares": {"Si": 0.0, "O": 0.96, "Hf": 0.03, "Hg": 0.0, "Ac": 0.01}, "threshold_shift_V": -1.281, "largest_force_left_eV_per_angstrom": 0.363, "dopants": {"Ac": {"effective_coordination_number": 5.13, "oxygen_bond_angstrom": 2.514, "share_of_its_oxygens_on_Si": 0.24, "share_of_its_oxygens_on_Hf": 0.71}, "Hg": {"effective_coordination_number": 2.19, "oxygen_bond_angstrom": 2.176, "share_of_its_oxygens_on_Si": 0.29, "share_of_its_oxygens_on_Hf": 0.71}}, "Si_O_Si_bridges": 47, "oxygens_on_one_Si": 3, "O_O_bonds": 0}, "structure_from_the_learned_potentials": {"cell_angstrom": [10.5, 10.5, 29.0], "elements": "Si Si O O Si O Si O O O O O Si O O O Si O O O O Si O O Si O O O O O Si O O O O O O Si O O Si O O O Si O O O O O O Si O Si O O O Si O Si Si O Si Si Si Si Si O Si O Si O O O O Hf O Hf O O Hf O O Hf Hf Hf O Hf Hf O Hf O O O O O O O O Hf Hf O O O Hf Hf O Hf O O O O O Hf O O Hf Hf O O O Hf O O O O O Hf O O O Hf Hf O O O O Hf Hf Hf O O O O Hg Ac Hg Hg O O O O Hg Ac O Ac O O O O Ac O", "tags": "111011001010100101001111001110011000111011100111001000000111101000000110222122221111121121111222212122212212221121122211112111211122212211212121111111111111111111", "positions_angstrom": [[8.166, 7.645, 11.123], [0.207, 2.978, 11.517], [9.252, 7.706, 9.889], [8.092, 8.083, 7.592], [0.072, 2.353, 8.84], [8.734, 8.042, 12.57], [3.524, 4.917, 7.618], [3.116, 3.634, 6.673], [2.06, 10.106, 10.26], [4.098, 6.416, 5.126], [0.523, 1.376, 11.976], [0.769, 2.7, 5.697], [10.352, 8.354, 12.75], [2.774, 8.664, 6.096], [2.64, 6.227, 7.259], [7.785, 1.616, 9.481], [5.498, 5.743, 5.758], [10.104, 3.359, 10.021], [1.29, 6.825, 5.17], [4.812, 10.078, 5.69], [4.209, 8.438, 10.108], [2.982, 4.046, 10.654], [1.801, 3.006, 10.835], [0.653, 6.949, 12.438], [6.309, 0.128, 5.884], [5.06, 5.32, 7.264], [5.145, 7.003, 12.292], [2.598, 5.367, 11.507], [3.324, 4.52, 9.153], [6.863, 2.955, 7.327], [2.055, 2.389, 6.653], [5.237, 2.091, 9.145], [2.238, 5.513, 14.05], [10.346, 6.828, 7.511], [1.585, 2.335, 8.211], [8.13, 5.674, 8.605], [0.063, 9.417, 11.546], [7.719, 2.497, 10.879], [4.281, 3.252, 11.284], [6.619, 6.899, 5.702], [0.668, 0.208, 10.817], [10.429, 0.84, 9.487], [7.854, 6.042, 11.252], [3.594, 10.123, 8.125], [2.75, 7.057, 5.865], [7.06, 3.885, 10.302], [5.733, 6.214, 9.821], [6.4, 1.856, 11.637], [6.418, 1.572, 5.125], [9.166, 7.465, 5.27], [8.9, 2.63, 11.977], [3.431, 10.082, 6.518], [10.021, 4.987, 5.76], [7.791, 7.989, 5.985], [2.642, 0.963, 6.155], [6.151, 4.342, 5.151], [6.517, 0.387, 7.469], [1.443, 5.532, 12.647], [7.359, 3.51, 14.852], [3.573, 9.897, 9.763], [5.026, 1.903, 10.754], [9.66, 3.036, 7.68], [7.152, 5.418, 9.897], [9.029, 7.041, 8.431], [10.364, 6.546, 5.9], [6.956, 3.012, 5.694], [6.589, 1.735, 8.354], [8.534, 3.008, 5.298], [9.867, 3.431, 6.105], [0.381, 4.249, 12.56], [5.378, 7.526, 10.812], [7.341, 9.453, 5.432], [5.966, 7.464, 23.869], [8.358, 9.213, 21.862], [3.159, 0.463, 23.817], [3.815, 3.964, 16.812], [5.637, 2.214, 22.058], [9.775, 0.46, 22.347], [5.966, 0.464, 23.869], [3.109, 9.214, 21.86], [0.351, 7.575, 18.679], [9.59, 4.046, 20.194], [1.925, 0.773, 19.408], [3.294, 2.28, 19.793], [0.248, 4.045, 18.068], [7.11, 9.213, 23.447], [1.872, 7.532, 20.062], [8.184, 2.387, 19.62], [4.524, 7.464, 22.342], [9.146, 5.418, 18.087], [3.029, 9.283, 19.629], [4.88, 4.98, 15.516], [9.89, 2.209, 18.419], [5.637, 5.713, 22.057], [3.108, 2.215, 21.86], [0.717, 0.46, 23.873], [3.108, 5.717, 21.86], [7.033, 3.92, 20.076], [8.407, 3.964, 23.821], [7.981, 5.609, 19.757], [1.862, 5.711, 23.447], [5.966, 3.965, 23.871], [0.387, 9.212, 22.059], [4.12, 2.146, 15.604], [7.111, 5.713, 23.448], [1.862, 2.211, 23.447], [10.428, 7.369, 16.657], [7.111, 2.212, 23.448], [0.716, 3.962, 23.875], [3.157, 3.963, 23.816], [9.409, 9.233, 18.156], [4.32, 7.408, 20.197], [8.358, 2.214, 21.863], [5.498, 7.348, 18.525], [6.694, 5.765, 18.017], [3.158, 7.464, 23.818], [9.774, 7.461, 22.348], [4.525, 3.964, 22.343], [4.285, 0.434, 20.257], [6.94, 7.467, 19.999], [4.27, 9.018, 18.092], [2.833, 5.634, 19.734], [0.386, 5.711, 22.061], [7.716, 0.266, 15.62], [1.235, 5.815, 18.409], [9.485, 7.465, 20.174], [0.386, 2.212, 22.062], [7.786, 4.603, 16.596], [4.176, 4.073, 20.349], [1.861, 3.679, 19.422], [0.718, 7.461, 23.872], [1.863, 9.21, 23.446], [9.774, 3.961, 22.348], [9.672, 3.854, 16.218], [8.407, 7.464, 23.822], [8.407, 0.462, 23.82], [4.362, 2.522, 18.13], [8.03, 9.24, 19.652], [4.526, 0.465, 22.344], [0.23, 0.355, 18.429], [5.636, 9.214, 22.057], [9.59, 0.31, 20.211], [8.358, 5.715, 21.862], [7.154, 0.576, 19.389], [4.525, 7.743, 15.409], [9.112, 1.948, 14.84], [1.105, 6.286, 15.514], [2.69, 9.494, 14.116], [4.329, 0.452, 10.769], [6.795, 8.408, 10.735], [7.527, 6.231, 15.239], [6.87, 8.782, 17.813], [2.288, 1.344, 15.875], [6.099, 5.135, 13.626], [7.376, 2.805, 17.649], [5.929, 0.75, 17.253], [0.032, 8.916, 14.211], [0.385, 0.783, 16.362], [1.857, 3.83, 16.678], [1.486, 9.183, 18.24], [8.484, 8.452, 15.837], [3.971, 5.744, 18.065]]}, "structure_after_r2SCAN": {"cell_angstrom": [10.5, 10.5, 29.0], "elements": "Si Si O O Si O Si O O O O O Si O O O Si O O O O Si O O Si O O O O O Si O O O O O O Si O O Si O O O Si O O O O O O Si O Si O O O Si O Si Si O Si Si Si Si Si O Si O Si O O O O Hf O Hf O O Hf O O Hf Hf Hf O Hf Hf O Hf O O O O O O O O Hf Hf O O O Hf Hf O Hf O O O O O Hf O O Hf Hf O O O Hf O O O O O Hf O O O Hf Hf O O O O Hf Hf Hf O O O O Hg Ac Hg Hg O O O O Hg Ac O Ac O O O O Ac O", "tags": "111011001010100101001111001110011000111011100111001000000111101000000110222122221111121121111222212122212212221121122211112111211122212211212121111111111111111111", "positions_angstrom": [[8.156, 7.681, 11.112], [0.205, 2.978, 11.478], [9.242, 7.706, 9.89], [8.092, 8.083, 7.592], [0.07, 2.348, 8.812], [8.743, 8.102, 12.551], [3.524, 4.917, 7.618], [3.116, 3.634, 6.673], [2.059, 10.136, 10.228], [4.098, 6.416, 5.126], [0.495, 1.369, 11.927], [0.769, 2.7, 5.697], [10.364, 8.412, 12.659], [2.774, 8.664, 6.096], [2.64, 6.227, 7.259], [7.779, 1.624, 9.484], [5.498, 5.743, 5.758], [10.113, 3.355, 9.996], [1.29, 6.825, 5.17], [4.812, 10.078, 5.69], [4.205, 8.463, 10.104], [2.969, 4.072, 10.647], [1.812, 3.012, 10.864], [0.659, 6.993, 12.478], [6.309, 0.128, 5.884], [5.06, 5.32, 7.264], [5.111, 7.053, 12.31], [2.541, 5.416, 11.45], [3.326, 4.518, 9.151], [6.863, 2.955, 7.327], [2.055, 2.389, 6.653], [5.242, 2.112, 9.15], [2.114, 5.325, 14.013], [10.346, 6.828, 7.511], [1.585, 2.335, 8.211], [8.13, 5.674, 8.605], [0.042, 9.401, 11.412], [7.696, 2.503, 10.865], [4.279, 3.297, 11.289], [6.619, 6.899, 5.702], [0.655, 0.22, 10.748], [10.403, 0.836, 9.432], [7.838, 6.079, 11.26], [3.594, 10.123, 8.125], [2.75, 7.057, 5.865], [7.05, 3.921, 10.346], [5.725, 6.233, 9.846], [6.376, 1.887, 11.64], [6.418, 1.572, 5.125], [9.166, 7.465, 5.27], [8.874, 2.632, 11.964], [3.431, 10.082, 6.518], [10.021, 4.987, 5.76], [7.791, 7.989, 5.985], [2.642, 0.963, 6.155], [6.151, 4.342, 5.151], [6.517, 0.387, 7.469], [1.389, 5.526, 12.591], [7.238, 3.561, 14.898], [3.572, 9.919, 9.753], [5.001, 1.929, 10.753], [9.66, 3.036, 7.68], [7.148, 5.443, 9.888], [9.029, 7.041, 8.431], [10.364, 6.546, 5.9], [6.956, 3.012, 5.694], [6.589, 1.735, 8.354], [8.534, 3.008, 5.298], [9.867, 3.431, 6.105], [0.289, 4.29, 12.475], [5.358, 7.558, 10.818], [7.341, 9.453, 5.432], [5.954, 7.623, 23.589], [8.346, 9.372, 21.582], [3.146, 0.622, 23.536], [3.774, 4.188, 16.515], [5.625, 2.373, 21.778], [9.763, 0.619, 22.067], [5.953, 0.623, 23.589], [3.097, 9.374, 21.58], [0.294, 7.708, 18.39], [9.585, 4.106, 19.898], [1.867, 0.901, 19.148], [3.222, 2.414, 19.517], [0.21, 4.212, 17.949], [7.098, 9.372, 23.166], [1.786, 7.721, 19.784], [8.265, 2.374, 19.363], [4.512, 7.623, 22.062], [9.164, 5.674, 17.909], [2.999, 9.443, 19.367], [4.755, 5.424, 15.226], [9.871, 2.294, 18.002], [5.625, 5.872, 21.777], [3.096, 2.374, 21.58], [0.704, 0.619, 23.592], [3.096, 5.876, 21.58], [7.171, 4.045, 19.854], [8.394, 4.124, 23.541], [7.958, 5.904, 19.506], [1.85, 5.87, 23.167], [5.953, 4.124, 23.591], [0.374, 9.371, 21.779], [4.07, 2.628, 15.137], [7.099, 5.872, 23.167], [1.849, 2.37, 23.167], [10.385, 7.538, 16.357], [7.098, 2.372, 23.168], [0.704, 4.121, 23.595], [3.145, 4.122, 23.535], [9.41, 9.382, 17.906], [4.249, 7.573, 19.913], [8.346, 2.374, 21.583], [5.44, 7.508, 18.272], [6.65, 5.886, 17.838], [3.146, 7.623, 23.538], [9.762, 7.62, 22.067], [4.513, 4.124, 22.063], [4.247, 0.618, 19.933], [6.864, 7.647, 19.764], [4.265, 9.195, 17.841], [2.801, 5.859, 19.482], [0.374, 5.871, 21.78], [7.711, 0.436, 15.539], [1.229, 5.971, 18.136], [9.415, 7.599, 19.888], [0.373, 2.371, 21.782], [7.782, 4.848, 16.39], [4.203, 4.22, 20.006], [1.763, 3.892, 19.405], [0.706, 7.62, 23.592], [1.85, 9.369, 23.166], [9.762, 4.12, 22.068], [9.693, 4.128, 16.023], [8.395, 7.623, 23.542], [8.395, 0.621, 23.54], [4.245, 2.692, 17.806], [8.004, 9.374, 19.401], [4.513, 0.624, 22.064], [0.233, 0.468, 18.114], [5.624, 9.373, 21.776], [9.546, 0.537, 19.9], [8.346, 5.875, 21.582], [7.109, 0.68, 19.152], [3.748, 7.313, 15.074], [9.124, 2.075, 14.692], [0.782, 6.044, 15.381], [1.896, 9.175, 15.347], [4.314, 0.478, 10.77], [6.776, 8.438, 10.763], [7.533, 6.282, 15.018], [6.851, 8.894, 17.553], [2.359, 1.654, 15.538], [6.135, 5.012, 13.312], [7.349, 3.0, 17.59], [5.818, 0.828, 17.095], [-0.012, 9.151, 14.064], [0.595, 0.76, 16.018], [1.838, 3.934, 16.626], [1.502, 9.3, 17.878], [8.364, 8.582, 15.558], [3.926, 5.945, 17.799]]}, "run_times": ["melt and quench of 2 cells with the learned potential PET-MAD, 64 runs (162 atoms): 2,187 to 12,971 s each on 4 vCPUs (AMD EPYC, Intel Xeon).", "r²SCAN relaxation, 117 runs (162 atoms): 395 to 4,771 s each on 16 vCPUs (AMD EPYC, Intel Xeon).", "HSE06 single point (162 atoms): 1,364 s on 16 vCPUs (AMD EPYC)."]}